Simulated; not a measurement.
{"formula": "Sr2FeSbO6", "space_group": "P2_1/c", "property": "magnetic ordering temperature, exchange couplings and magnons", "method": {"name": "r²SCAN linear response, with a classical Monte Carlo", "program": "The DFT code and UppASD 6.0.2", "known_error": "On insulators it came within a fifth of the measured ordering temperature for 10 of 16 in our first test, but within a quarter for only 3 of 11 in a second, where it gave 0.5 to 5 times the measured one."}, "notes": ["These values belong to the calculated collinear order, which may well not be the real one, and another order would have others.", "The spins are turned slightly, with all the electrons free to relax, and the energy is mapped on E = −Σ J e·e over pairs of unit vectors, so a positive J favours parallel spins.", "The response is on a k-mesh of 36 points, with 412 empty bands and a smearing of 0.05 eV.", "The response leaves out the U with which the crystal was relaxed.", "The model leaves out anisotropy, which can hold a collinear order against a small gain.", "The Curie–Weiss temperature is much rougher than an ordering temperature, and can have the wrong sign where couplings compete.", "A coupling's neighbours are the number of such pairs that an atom of its first site has, on average.", "With the same couplings, quantum spins S would have mean-field and Curie–Weiss temperatures (S + 1)/S times as large as these classical ones.", "For Cr, Mn, Fe and Ni, r²SCAN's couplings are about 1.1 to 1.7 times too strong (judging by Alaei et al., arXiv:2504.15764). Classical spins order too low, which partly hides that in the temperature.", "The values leave out spin–orbit coupling.", "The remaining notes are on the crystal's structure and ground state.", "In our tests on oxides, the gap in r²SCAN with a U missed measured ones by 0.5 eV on average, and was about as often too wide as too narrow.", "r²SCAN+U can choose the wrong magnetic order, or give one to a crystal that really has none."], "caution": "Some of these results are doubtful; see the notes after them.", "structure": {"cell": {"a": 5.629, "b": 5.601, "c": 9.712, "beta": 125.43}, "sites": [["Sr", "4e", 0.2474, 0.0091, 0.7498], ["Fe", "2a", 0, 0, 0], ["Sb", "2d", 0.5, 0, 0.5], ["O", "4e", 0.2129, 0.2341, 0.4742], ["O", "4e", 0.2407, 0.738, 0.4742], ["O", "4e", 0.3019, 0.0032, 0.2523]], "relaxed_in": "r²SCAN+U (U = 2.5 eV on Fe)", "starting_structure": "a calculated one from the Alexandria database"}, "values": {"neel_temperature_K": null, "mean_field_temperature_K": null, "curie_weiss_temperature_K": -292, "model_keeps_the_order": false, "magnon_bandwidth_meV": null, "mean_spins_with_what_they_induce_μB": {"Fe": 4.92}, "chief_couplings": [{"pair": "Fe–Fe", "distance_Å": 5.6, "neighbours": 10, "spins": "60% opposed", "J_meV": -6.76}, {"pair": "Fe–Fe", "distance_Å": 5.63, "neighbours": 2, "spins": "opposed", "J_meV": -6.11}, {"pair": "Fe–Fe", "distance_Å": 7.94, "neighbours": 2, "spins": "parallel", "J_meV": 0.78}, {"pair": "Fe–Fe", "distance_Å": 7.94, "neighbours": 2, "spins": "parallel", "J_meV": 0.57}]}, "ground_state": {"method": "r²SCAN+U", "program": "dft", "energy_above_hull_meV_per_atom": 0, "magnetic_order": "antiferromagnetic"}, "notes_on_the_results": {"notes": ["In this calculation it is an insulator.", "All of one atom's couplings add up to: Fe +28.5 meV. In such a sum each counts as positive where it favours this order. The model fades them out between 7 and 14 Å, and each sum is of the faded ones, though the chief couplings are given whole. Pairs that the crystal's symmetry relates have different couplings in this order, which no Heisenberg model on a rigid lattice would give. The couplings are therefore averaged, and then add up to: Fe +29.9 meV. In the model, parallel spins lie 53 meV per spin above this order, with the structure held.", "Cooled in UppASD, the model ends in another collinear order, 0.51 meV per spin below this order. That gain is 3.3% of the cooled state's energy. In that state the Fe–Fe pairs at 5.60 Å that are parallel in this order have a mean cosine of −1.00, and the Fe–Fe pairs at 5.60 Å that are opposed in this order have a mean cosine of −0.33. That is for the averaged couplings. With those that were calculated, a small turn lowers this order's energy.", "In a classical Monte Carlo (UppASD) the cooled state orders at 56 K, against 120 K in mean field. Since that state isn't the collinear order that was calculated, neither of its temperatures is given as a value. Couplings from small turns may not hold so far from the calculated order, so they suggest only that turning some spins would lower it.", "In our tests this response put near neighbours' couplings up to about 4 meV too far in favour of the order that it started from. With couplings as weak as these, that can decide whether the order is stable, and raise its temperature and its magnons' energies and speeds."]}, "run_times": {"this_property": ["r²SCAN single point (40 atoms, 36 k-points, spin-polarised, light settings): 24 s on 16 vCPUs (AMD EPYC).", "r²SCAN single point with exchange couplings (40 atoms, 36 k-points, spin-polarised): 10 min on 16 vCPUs (AMD EPYC).", "UppASD, classical Heisenberg Monte Carlo temperature scan with the model's ground state (4 spins and 172 couplings per cell, supercells of some thousands of spins): 35 s on 16 vCPUs (AMD EPYC).", "Together these used 3.0 vCPU-hours."]}}